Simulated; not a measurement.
{"material": "rutile TiO₂ with 1 Mg for Ti and 2 interstitial H in 8 formula units, in the lowest arrangement found, stress-free", "wanted": "its permittivity, soft modes and gap, as a capacitor's dielectric", "series": ["rutile TiO₂ with 1 Mg for Ti in 8 formula units, made neutral, in the lowest arrangement found, stress-free: what makes it neutral changes", "rutile TiO₂ with n times 1 Mg for Ti and 2 interstitial H, in the lowest arrangement found, stress-free: the share changes", "rutile TiO₂ with 1 M for Ti and 2 interstitial H in 8 formula units, in the lowest arrangement found, stress-free: M changes"], "method": "Plane-wave PAW DFT in VASP 6.6.1 (a patched build, r10), at 0 K and without spin, in a neutral periodic cell, Ti₇MgH₂O₁₆. It has a cutoff of 600 eV, mostly the GW potentials, a correction for Pulay stress, and 16 k-points, moved a quarter of a step off Γ. The learned potential PET-MAD relaxed all 79 distinct arrangements of the added and missing atoms. It then searched for distortions from 222 shaken starts, and PBEsol relaxed its lowest 6 minima and went on from the lowest. The arrangements had two searches, of which the second and longer favoured symmetric ones, and replaced the first only if PBEsol put it 3 meV per formula unit lower. Each functional relaxed the atoms and the lattice itself, and went on downhill wherever a vibration at Γ was unstable, alone or with a strain, whose stiffness was taken from the learned potential. So only distortions with this cell's period were tried. Force constants are by central differences: along all 75 directions in PBEsol, and along the soft and polar ones (14 in r²SCAN+rVV10 and 14 in the LDA) in the others, with PBEsol's between the rest. Optical permittivities and Born charges are by perturbation theory, which VASP doesn't have for meta-GGAs. So each permittivity that is labelled r²SCAN+rVV10 has that functional's structure and forces, but PBEsol's optical part and Born charges on that structure. For fields of 1 MV/cm, the atoms are relaxed at fixed strain under the field's forces on their zero-field Born charges, with the symmetry that the field leaves. Gaps are on a finer mesh through Γ. A hybrid's is for the r²SCAN+rVV10 structure, as PBEsol's gap there plus the hybrid's change from it on a coarse mesh. The dielectric-dependent hybrid is PBE0 with its share of exact exchange set to 1 over PBEsol's mean optical permittivity there.", "definitions": "Permittivities are relative and at fixed strain, for one domain with classical ions at 0 K, and have no part from moving walls, hopping defects or carriers. a, b and c are the conventional axes of the ideal rutile structure, as this cell deforms them. Where it shears them, values along a, b and c are along the three perpendicular directions that lie nearest to them. A mean is a third of the trace. A numerical range is for every force constant being 0.1 eV/Å² stiffer or softer, and a permittivity is given as over a value where a direction that carries a dipole is too flat to resolve. The permittivity between two fields is the change in electric displacement over the change in field, each applied to the relaxed cell. An axis's soft mode is the lowest transverse vibration that gives at least a tenth of the ions' permittivity along it, or else the one that gives most. Where several give about a tenth, a slight change in the forces can change which that is. A negative frequency is an imaginary one. A polar distortion is one that allows a polarisation which the ions on their ideal sites wouldn't, and may be only a dopant's off-centring. Shifts are from the nearest ideal sites, less the anions' mean shift. Their polarisation has no part from the electrons, and includes that of the atoms that move around a dopant or vacancy, which isn't ferroelectricity. Space groups hold within 0.012 Å, and coordinations are Hoppe's effective ones. A cell's framework is the bonds of the cations on Ti's sites, up to 1.3 times each one's mean length. The cell counts as its phase while it keeps most of the ideal framework's bonds, gains few others, and keeps roughly its shape, so it may be tilted, distorted, or rebuilt around a dopant.", "known_errors": ["Against measurements, where the first method is judged by marks that were set beforehand. In these checks alone, a cell with any polar distortion counts as having a 1/ε of 0, since none of the measured crystals is ferroelectric.", "1/ε of rutile, anatase, SnO₂ and GeO₂ at room temperature, in r²SCAN+rVV10, PBEsol and the LDA: 7 values are off by a mean 27%, 31% and 21%, or with signs −23%, −31% and −19% (mark 20%). That misses.", "1/ε of rutile, titanates and BaZrO₃ under 50 K, in r²SCAN+rVV10, PBEsol and the LDA: 6 values are off by a mean 32%, 49% and 31%, or with signs −27%, −49% and −2.7% (mark 20%). That misses.", "1/ε between undoped oxides or their axes, in r²SCAN+rVV10, PBEsol and the LDA: 20 changes are off by 23%, 24% and 26% of their mean size (mark 50%); the sign is right in 20, 20 and 20 of 20 (mark 80%). That passes. Scored again afterwards, with each polar cell's own permittivity: 20 changes are off by 24%, 26% and 26% of their mean size; the sign is right in 20, 19 and 20 of 20.", "1/ε with doping or alloying, in rutile, perovskites and MgO, where Al in rutile has only a sign, in r²SCAN+rVV10, PBEsol and the LDA: 7 changes are off by 132%, 122% and 136% of their mean size (mark 50%); the sign is right in 8, 5 and 7 of 10 (mark 80%). That misses. Scored again afterwards, with each polar cell's own permittivity: 7 changes are off by 62%, 72% and 63% of their mean size; the sign is right in 8, 6 and 7 of 10.", "SrTiO₃'s permittivity between ±1 MV/cm at room temperature, from a fit that is probably extrapolated, and which of two directions in rutile a field lowers more, in r²SCAN+rVV10, PBEsol and the LDA: 1 value is off by 39%, 54% and 17%, or with signs 39%, 54% and 17% (mark 30%); the sign is right in 1, 1 and 1 of 1 (mark 100%). That misses.", "Undoped oxides' soft modes at room temperature, in r²SCAN+rVV10, PBEsol and the LDA: 11 values are off by a mean 17%, 27% and 15%, or with signs −14%, −27% and −9% (mark 15%). That misses.", "Undoped oxides' lattice constants at room temperature, in r²SCAN+rVV10, PBEsol and the LDA: 12 values are off by a mean 0.2%, 0.3% and 1.2%, or with signs −0.2%, −0.3% and −1.2% (mark 0.5%). That passes.", "Undoped oxides' optical permittivity, which for the first method is PBEsol's on its structure, in r²SCAN+rVV10, PBEsol and the LDA: 7 values are off by a mean 15%, 16% and 15%, or with signs 15%, 16% and 15% (mark 10%). That misses.", "Undoped oxides' gaps, mostly optical ones, in HSE06, the dielectric-dependent hybrid, r²SCAN+rVV10, PBEsol and the LDA: 18 values are off by a mean 8%, 6%, 29%, 42% and 40%, or with signs −2.6%, 3.0%, −29%, −42% and −40% (mark 10%); 11 changes are off by 38%, 20%, 38%, 48% and 43% of their mean size (mark 50%); the sign is right in 10, 11, 10, 9 and 10 of 11 (mark 80%). That passes.", "Undoped rutile TiO₂ is much too soft here. Its permittivity in r²SCAN+rVV10 is about 270 along a and 440 along c, against a measured 90 and 167 at room temperature, and 115 and 251 at 4 K (Samara and Peercy). So it probably turns polar too readily with strain or dopants. In PBEsol even the stress-free crystal distorts, by its vibration at (½, ½, ¼), which the real one doesn't.", "A ferroelectric cell's permittivity is that of one frozen domain. So a dopant or strain that makes it more polar can lower it here, and yet raise it at room temperature, by bringing the Curie point nearer. No such permittivity has a check against measurements.", "A finer k-mesh moved a soft mode's force constant by up to 0.1 eV/Å² in rutile, anatase and SrTiO₃, which is about 3% of a permittivity of 100, and 30% of one of 1,000. Equivalent axes can differ by as much. Four cases were repeated whole on finer meshes, which moved their gaps by under 1%.", "In the first 63 repeats in Quantum ESPRESSO, with other potentials, PBEsol's 1/ε differed by a median 3%. Soft crystals differed more: KTaO₃'s permittivity was about 330 here and 2,500 there, and BaO's 109 and 75.", "A doped cell is one arrangement, and not an average over them. So the arrangement, and the cell's shape, can decide the sign of a change, and of a trend with the share.", "The learned potential slightly favours polar forms. Of the first 135 cells that were searched again from another seed, two ended lower, by 1 and 4 meV per formula unit. "], "static_permittivity_along_a_b_c": {"r²SCAN+rVV10": [42.6, 42.7, 89.5], "PBEsol": [41.6, 42.2, 102], "LDA": [44.8, 46.8, 84.6]}, "mean_static_permittivity": {"r²SCAN+rVV10": 58.3, "PBEsol": 62.1, "LDA": 58.7}, "principal_static_permittivities": {"r²SCAN+rVV10": [40.9, 44.5, 89.5], "PBEsol": [38.4, 45.3, 102], "LDA": [44.6, 46.9, 84.6]}, "optical_permittivity_along_a_b_c": {"PBEsol on the r²SCAN+rVV10 structure": [6.02, 6.08, 7.12], "PBEsol": [5.97, 6.04, 7.07], "LDA": [6.19, 6.24, 7.19]}, "along c (the most polarisable axis in PBEsol)": {"static_permittivity's_numerical_range": {"r²SCAN+rVV10": [86.5, 92.9], "PBEsol": [98.0, 108], "LDA": [82.2, 87.2]}, "permittivity_between_fields_of_±1_MV_per_cm": {"r²SCAN+rVV10": 88.8, "PBEsol": 101, "LDA": 84.1}, "polarisation_gained_in_each_field_uC_per_cm2": {"r²SCAN+rVV10": [7.77, 7.77], "PBEsol": [8.87, 8.87], "LDA": [7.36, 7.36]}, "energy_stored_in_each_field_J_per_cm3": {"r²SCAN+rVV10": [3.85, 3.85], "PBEsol": [4.39, 4.39], "LDA": [3.66, 3.66]}}, "soft_mode_along_a_b_c_per_cm": {"r²SCAN+rVV10": [229, 243, 112], "PBEsol": [220, 182, 106], "LDA": [138, 185, 117]}, "its_share_of_the_ions'_permittivity": {"r²SCAN+rVV10": [0.45, 0.56, 0.41], "PBEsol": [0.15, 0.1, 0.41], "LDA": [0.11, 0.11, 0.2]}, "the_cell's_lowest_and_highest_optical_vibration_per_cm": {"PBEsol": [65, 3212]}, "gap_eV": {"r²SCAN+rVV10": 2.79, "PBEsol": 2.45, "LDA": 2.45, "HSE06": 3.98, "dielectric-dependent hybrid": 3.84}, "dielectric-dependent_hybrid's_share_of_exact_exchange": 0.156, "space_group": {"r²SCAN+rVV10": "Cm, whose arrangement is itself polar", "PBEsol": "Cm, whose arrangement is itself polar", "LDA": "Cm, whose arrangement is itself polar"}, "a_b_c_A": {"r²SCAN+rVV10": [4.544, 4.719, 2.964], "PBEsol": [4.545, 4.731, 2.958], "LDA": [4.474, 4.691, 2.934]}, "angles_deg": {"r²SCAN+rVV10": [90.0, 90.0, 91.0], "PBEsol": [90.0, 90.0, 91.0], "LDA": [90.0, 90.0, 91.0]}, "volume_per_formula_unit_A3": {"r²SCAN+rVV10": 31.77, "PBEsol": 31.8, "LDA": 30.79}, "mean_polar_shift_of_Ti_along_a_b_c_A": {"r²SCAN+rVV10": [0.08, 0.041, 0.0], "PBEsol": [0.088, 0.046, 0.0], "LDA": [0.067, 0.043, 0.0]}, "polarisation_of_the_ions'_shifts_by_formal_charges_uC_per_cm2": {"r²SCAN+rVV10": 13.0, "PBEsol": 14.2, "LDA": 10.1}, "what_explains_them_in_r²SCAN+rVV10": {"by_element": {"Ti": {"mean_bond_A": 1.943, "shortest_bond_A": 1.841, "coordination": 5.6, "largest_shift_A": 0.22, "mean_PBEsol_born_charge_along_a_b_c_e": [5.39, 5.59, 6.8]}, "Mg": {"mean_bond_A": 2.046, "shortest_bond_A": 2.005, "coordination": 6.0, "largest_shift_A": 0.01, "mean_PBEsol_born_charge_along_a_b_c_e": [2.45, 2.34, 2.57]}, "O": {"largest_shift_A": 0.26, "mean_PBEsol_born_charge_along_a_b_c_e": [-2.61, -2.66, -3.19]}, "H": {"mean_bond_A": 0.98, "shortest_bond_A": 0.98, "coordination": 1.0, "largest_shift_A": 0.25, "mean_PBEsol_born_charge_along_a_b_c_e": [0.78, 0.54, 0.41]}}, "framework's_bonds": {"ideal": 48, "lost": 0, "new": 0}, "valence_edge": {"over_the_mean_potential_at_the_oxygen_cores_eV": 122.43, "elements'_shares": {"O": 0.96}}, "conduction_edge": {"over_the_mean_potential_at_the_oxygen_cores_eV": 125.22, "elements'_shares": {"Ti": 0.94, "O": 0.06}}}, "changes": {"from": "rutile TiO₂, stress-free", "1000 over the mean static permittivity": {"r²SCAN+rVV10": 14.1, "PBEsol": 14.0, "LDA": 12.9, "methods_agree_on_the_sign": "yes"}, "the permittivity between fields of ±1 MV/cm along the most polarisable axis": {"r²SCAN+rVV10": -215.2, "PBEsol": -314.0, "LDA": -187.9, "methods_agree_on_the_sign": "yes"}, "the gap, in eV": {"r²SCAN+rVV10": 0.58, "PBEsol": 0.58, "LDA": 0.61, "HSE06": 0.58, "dielectric-dependent hybrid": 0.84, "methods_agree_on_the_sign": "yes"}}, "r²SCAN+rVV10_structure": {"cell_A": [[4.501, 4.677, 0.0], [4.586, -4.761, 0.0], [-4.544, 0.042, -5.928]], "fractional_positions": {"Ti": "0.3957 0.8489 0.7454; 0.1145 0.6396 0.2397; 0.8748 0.3999 0.7603; 0.2609 0.2608 0.4938; 0.6503 0.1035 0.2546; 0.0246 0.0019 0.0000; 0.7671 0.7670 0.5062", "Mg": "0.4989 0.4994 0.0000", "O": "0.3309 0.1602 0.7372; 0.3854 0.5656 0.7359; 0.0495 0.7282 0.4954; 0.4475 0.7654 0.4984; 0.1515 0.3207 0.2481; 0.1094 0.9315 0.2470; 0.1874 0.5171 0.0000; 0.9034 0.0726 0.7519; 0.8624 0.6845 0.7530; 0.5541 0.2327 0.5046; 0.9491 0.2670 0.5016; 0.5936 0.4230 0.2628; 0.3094 0.9826 0.0000; 0.6994 0.0138 0.0000; 0.6495 0.8297 0.2641; 0.8069 0.4849 0.0000", "H": "0.1815 0.1415 0.7392; 0.4423 0.4023 0.2608"}}, "run_times": ["a search with the learned potential PET-MAD, 2 runs (26 atoms): 155 to 216 s each on 16 vCPUs (AMD EPYC).", "a search with the learned potential PET-MAD, 2 runs (26 atoms): 182 to 220 s each on 32 vCPUs (AMD EPYC, Intel Xeon).", "PBEsol relaxation in VASP, 14 runs (26 atoms): 140 to 411 s each on 16 vCPUs (AMD EPYC, Intel Xeon).", "PBEsol forces on displaced atoms in VASP, 16 runs (26 atoms): 595 to 1,010 s each on 16 vCPUs (AMD EPYC, Intel Xeon).", "r²SCAN+rVV10 relaxation in VASP, 2 runs (26 atoms): 727 to 986 s each on 16 vCPUs (AMD EPYC).", "PBEsol permittivity and Born charges by perturbation theory in VASP, 3 runs (26 atoms): 555 to 1,278 s each on 16 vCPUs (AMD EPYC).", "r²SCAN+rVV10 forces on displaced atoms in VASP, 12 runs (26 atoms): 420 to 995 s each on 16 vCPUs (AMD EPYC, Intel Xeon).", "r²SCAN+rVV10 relaxation under constant forces in VASP (26 atoms): 1,567 s on 16 vCPUs (Intel Xeon).", "r²SCAN+rVV10 levels on a fine mesh in VASP (26 atoms): 458 s on 16 vCPUs (AMD EPYC).", "PBEsol relaxation under constant forces in VASP (26 atoms): 204 s on 16 vCPUs (Intel Xeon).", "PBEsol levels on a fine mesh in VASP, 3 runs (26 atoms): 237 to 379 s each on 16 vCPUs (AMD EPYC).", "LDA relaxation in VASP, 2 runs (26 atoms): 229 to 357 s each on 16 vCPUs (AMD EPYC).", "LDA forces on displaced atoms in VASP, 7 runs (26 atoms): 72 to 723 s each on 16 vCPUs (AMD EPYC, Intel Xeon).", "LDA permittivity and Born charges by perturbation theory in VASP (26 atoms): 989 s on 16 vCPUs (AMD EPYC).", "LDA relaxation under constant forces in VASP (26 atoms): 330 s on 16 vCPUs (AMD EPYC).", "LDA levels on a fine mesh in VASP (26 atoms): 260 s on 16 vCPUs (AMD EPYC).", "HSE06 single point in VASP, 2 runs (26 atoms): 603 to 853 s each on 32 vCPUs (AMD EPYC).", "dielectric-dependent hybrid single point in VASP (26 atoms): 579 s on 32 vCPUs (AMD EPYC)."]}